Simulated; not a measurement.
{"formula": "Ca3BiO3Cl3", "space_group": "Pnma", "property": "Bader charges", "method": {"name": "r²SCAN, with Bader's analysis of the density", "program": "our DFT code", "known_error": "In our tests on over 100 crystals, our DFT code's and VASP's mean charges of an element differed by 0.01 e in the median, and by about 0.3 e at most, in perchlorates, where our DFT code's match a calculation with all the electrons."}, "notes": ["A Bader charge is not an oxidation state: in a salt it's usually smaller, and in an alloy it also counts how the atoms share the space.", "Our own script averages the atoms' charges, and gives any maximum of the density on a bond between two like atoms of a non-metal or metalloid to those atoms.", "The values leave out spin–orbit coupling.", "The remaining notes are on the crystal's structure and ground state.", "With spin–orbit coupling a gap in r²SCAN is usually too narrow, so it needn't be nearer the real one than the gap without."], "caution": "The crystal's structure or ground state is in some doubt; see the notes after the results.", "values": {"mean_charges_e": {"Ca": 1.61, "Bi": 1.74, "O": -1.36, "Cl": -0.83}, "mean_basin_volumes_Å3": {"Ca": 13.0, "Bi": 23.6, "O": 15.7, "Cl": 29.8}}, "structure": {"cell": {"a": 6.43, "b": 10.67, "c": 11.619}, "sites": [["Ca", "4c", 0.1445, 0.25, -0.0015], ["Ca", "8d", 0.1386, 0.0764, 0.6154], ["Bi", "4c", 0.111, 0.25, 0.3729], ["O", "4c", 0.2908, 0.25, 0.523], ["O", "8d", 0.0812, 0.6176, 0.5477], ["Cl", "4c", 0.345, 0.25, 0.7914], ["Cl", "8d", 0.0413, 0.5277, 0.8441]], "relaxed_in": "r²SCAN", "starting_structure": "a calculated one from the Materials Cloud three-dimensional crystals database, as copied in the data set Massive Atomic Diversity"}, "ground_state": {"method": "r²SCAN", "program": "our DFT code", "energy_above_hull_meV_per_atom": 0, "magnetic_order": "none"}, "notes_on_the_results": {"notes": ["The remaining notes are on the crystal's structure and ground state.", "The ground state's band edges weren't searched for again with spin–orbit coupling, so its gap with that may be too wide.", "Without spin–orbit coupling, a wide gap in r²SCAN of an oxide of Bi is typically within about 10% of the measured edge of absorption."]}, "run_times": {"this_property": ["Our DFT code, r²SCAN single point with Bader charges (40 atoms, 54 k-points): 24 s on 16 vCPUs (AMD EPYC)."]}}